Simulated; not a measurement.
{"stack_from_the_bottom_up": "Al3Sc(111) | WSi2(110)", "subject": "The electrical resistance and the adhesion of a clean, sharp join of two conductors, as at the floor of a via in a chip's wiring.", "series": ["Sharp joins with Al3Sc(111) (what changes is the other conductor, and with it the match of the lattices)", "Sharp joins with WSi2(110) (what changes is the other conductor, and with it the match of the lattices)"], "method": {"structure": "Plane-wave PAW r²SCAN in our DFT code, at 0 K, with a smooth cutoff centred on 450 eV and no spin–orbit coupling. The slab has 185 atoms and 120 Å², with vacuum beyond it and a dipole correction. Its crystals share one plane lattice, at which each bulk was relaxed along the normal. Each lead's outer planes keep that bulk's spacing, and the upper ones move as one block. The rest was relaxed with 8 k-points in the plane and 0.2 eV of Gaussian smearing, without spin.", "search": "The learned potentials PET-MAD-XS and PET-MAD proposed forms, in 360 relaxations and short anneals. Those varied each crystal's translation and twin, and the number of each lead's atoms at its face (by whole formula units), which come from or go to its bulk. 2 of 2 independent searches ended within 0.01 J/m² of PET-MAD's lowest. r²SCAN relaxed 6 forms, and the lowest that kept both leads' crystals whole is given. The faces, their terminations and orientation, and the repeat were chosen, and not searched. The interfaces were kept sharp, so mixing and reaction weren't tried.", "resistance": "Landauer transmission at zero bias between two semi-infinite perfect crystals, from plane-wave PAW DFT in our DFT code, in r²SCAN, PBEsol, LAK (the meta-GGA of Lebeda, Aschebrock and Kümmel) and PBEsol+SOC (with spin–orbit coupling), all on one structure. The junction's potential comes from a slab of 354 atoms, with about 15 Å or more of each crystal, k-points that span 38 Å or more, a Gaussian smearing of 0.1 eV and no search for lower electronic states. Each crystal's potential comes from a bulk run of its own. The plane waves fade out smoothly around 330 eV in r²SCAN, 330 eV in PBEsol, 570 eV in LAK and 330 eV in PBEsol+SOC. The conductance per area, G, is averaged over the electrons' energies at 300 K, with the atoms at rest, and is summed over 52 inequivalent k-points in r²SCAN, on a fixed mesh of 10×10. With G₁ and G₂ the perfect crystals' ballistic conductances, the specific resistance is 1/G − (1/G₁ + 1/G₂)/2, a formula that takes the arriving electrons' directions to be randomised. 1 fΩ m² is 10⁻¹⁵ Ω m².", "adhesion": "The work of adhesion parts two materials. A bare lead is left with a perfect, pure face, for which any atoms come from or go to its bulk. Each half keeps the stack's plane lattice, and was shaken and relaxed by r²SCAN, with no search for reconstructions. The energies are single points with 16 k-points and 0.15 eV of smearing, extrapolated to none, each with a search for lower electronic states, which tries other magnetic orders in r²SCAN only. PBEsol and RPBE use r²SCAN's structures, scaled evenly to their own mean volume of the two leads."}, "checks_and_errors": {"resistance": "This method missed its lab check. On sharp joins of 27 pairs of elemental metals, the main method differed from the resistances measured in cold, mostly sputtered multilayers by a factor of 1.8 on average, with 16 too high, and several off by over threefold. A magnet counted by a quarter of the sum of its two spins' resistances. Without the 4 pairs that mix most in those samples the mean factor was 1.6. Where two pairs' measurements differ by over 75%, it ordered them rightly 83% of the time. Through a layer of h-BN it was many orders of magnitude under the one measurement, whose transferred sheet may not have been in clean contact. We found no usable measurement for a conducting liner, a residue or a compound's join. As a second code, SIESTA with TBtrans repeated 88 of our smaller junctions in PBEsol, on the same structures and by the same formula. Of those, 53 had a liner or residue, and 81 were drawn at random. It gave no result on 2 more. It hadn't finished 2 more. Our DFT code's whole resistance differed from SIESTA's by a median 1.9%, and by at most 17%.", "adhesion": "Works of adhesion missed our lab check, on 12 similar pairs, nearly all with Cu. Clean cells at 0 K differed from the measurements, most of which were made hot, by 99% of their size on average (10 too high).", "our_tests_of_these_stacks": "In 12 stacks, longer leads with refined k-points moved the resistance by under 4%, but by 9% through graphene. In eight, denser k-points moved the work by under 1%. Relaxing 4 Å more of each lead moved the work by up to 3%, and the resistance by up to 4% in six joins and by 5, 9 and 21% through three crystalline films. In 12 joins drawn at random, a search of twice the effort from another seed found a form over 0.01 J/m² lower once, by 0.02 J/m². Another orientation can change both values far more. ", "limits": "A real join is often rough, mixed or contaminated. A small repeat has no widely spaced misfit dislocations, and fixes the crystals' orientation and strain."}, "layers_in_r²SCAN": {"lower Al3Sc": {"crystal": "L12", "surface_cells": 4, "principal_strains_in_the_plane_percent": [2.0, 1.6], "strain_along_the_normal_percent": -0.7}, "upper WSi2": {"crystal": "C11b", "surface_cells": 7, "principal_strains_in_the_plane_percent": [-1.5, -1.9], "strain_along_the_normal_percent": 0.6, "least_angle_between_its_closest_rows_and_those_of_the_crystal_below_deg": 10}, "atoms_added_to_the_lower_and_the_upper_lead's_perfect_face": [0, 0]}, "resistance": {"by_method": {"r²SCAN": {"specific_resistance_fOhm_m2": 7.54, "conductance_per_fOhm_m2": 0.08153, "perfect_crystal's_ballistic_conductance_per_fOhm_m2": {"lower Al3Sc": 0.535, "upper WSi2": 0.132}, "percent_of_channels_reflected": {"lower Al3Sc": 84.8, "upper WSi2": 38.2}, "percent_that_must_reflect_for_want_of_a_channel_at_the_same_wavevector_of_this_cell": {"lower Al3Sc": 75.0, "upper WSi2": 1.0}, "change_in_the_resistance_on_every_other_k_point_percent": -0.4}, "PBEsol": {"specific_resistance_fOhm_m2": 7.32, "conductance_per_fOhm_m2": 0.08435, "perfect_crystal's_ballistic_conductance_per_fOhm_m2": {"lower Al3Sc": 0.541, "upper WSi2": 0.139}, "percent_of_channels_reflected": {"lower Al3Sc": 84.4, "upper WSi2": 39.1}, "percent_that_must_reflect_for_want_of_a_channel_at_the_same_wavevector_of_this_cell": {"lower Al3Sc": 74.0, "upper WSi2": 0.0}, "change_in_the_resistance_on_every_other_k_point_percent": 0.7}, "LAK": {"specific_resistance_fOhm_m2": 7.71, "conductance_per_fOhm_m2": 0.0799, "perfect_crystal's_ballistic_conductance_per_fOhm_m2": {"lower Al3Sc": 0.534, "upper WSi2": 0.129}, "percent_of_channels_reflected": {"lower Al3Sc": 85.0, "upper WSi2": 38.1}, "percent_that_must_reflect_for_want_of_a_channel_at_the_same_wavevector_of_this_cell": {"lower Al3Sc": 76.0, "upper WSi2": 0.0}, "change_in_the_resistance_on_every_other_k_point_percent": -1.8}, "PBEsol+SOC": {"specific_resistance_fOhm_m2": 7.42, "conductance_per_fOhm_m2": 0.08279, "perfect_crystal's_ballistic_conductance_per_fOhm_m2": {"lower Al3Sc": 0.541, "upper WSi2": 0.134}, "percent_of_channels_reflected": {"lower Al3Sc": 84.7, "upper WSi2": 38.2}, "percent_that_must_reflect_for_want_of_a_channel_at_the_same_wavevector_of_this_cell": {"lower Al3Sc": 75.0, "upper WSi2": 1.0}, "change_in_the_resistance_on_every_other_k_point_percent": 2.2}}, "range_across_methods_as_percent_of_their_mean": 5.2, "what_it_adds_to_a_via_of_10_by_10_nm_in_r²SCAN_ohm": 75.4, "specific_resistance_if_the_join_scattered_every_electron_at_random_from_r²SCAN's_leads_fOhm_m2": 4.72}, "adhesion": {"lower Al3Sc | upper WSi2": {"work_of_adhesion_J_m2": {"r²SCAN": 2.52, "PBEsol": 2.76, "RPBE": 2.16}, "work_functions_of_the_parted_faces_in_r²SCAN_eV": {"lower half": 4.3, "upper half": 4.23}}}, "other_low_forms": [{"r²SCAN_energy_over_the_given_form_J_m2": 0.012, "r²SCAN_specific_resistance_fOhm_m2": 7.79, "doubts": ["Some of these results are doubtful; see the notes after them."], "notes_on_the_results": {"doubts": ["In r²SCAN: a crystal has few channels. "]}}], "with_copper_for_comparison": {"Cu(111) | Al3Sc(111)": {"specific_resistance_fOhm_m2": {"r²SCAN": 1.59, "PBEsol": 1.6, "LAK": 1.6}, "work_of_adhesion_J_m2": {"r²SCAN": 2.57, "PBEsol": 2.73, "RPBE": 1.98}}, "Cu(111) | WSi2(110)": {"specific_resistance_fOhm_m2": {"r²SCAN": 11.6, "PBEsol": 10.9, "LAK": 11.8, "PBEsol+SOC": 11.1}, "work_of_adhesion_J_m2": {"r²SCAN": 3.0, "PBEsol": 3.28, "RPBE": 2.36}}}, "bonds_and_charges_in_r²SCAN": {"lower Al3Sc | upper WSi2": {"spacing_of_the_two_first_layers_A": 2.38, "their_ranges_of_heights_A": [0.31, 0.41], "pairs_of_the_two_materials": {"Al-Si": {"shortest_A": 2.49, "within_2.78_A": {"per_nm2": 10.0, "mean_A": 2.61}}, "Al-W": {"shortest_A": 2.63, "within_3.19_A": {"per_nm2": 11.7, "mean_A": 2.91}}, "Sc-Si": {"shortest_A": 2.6, "within_3.07_A": {"per_nm2": 5.0, "mean_A": 2.78}}, "Sc-W": {"shortest_A": 2.86, "within_3.48_A": {"per_nm2": 3.3, "mean_A": 2.98}}}, "atoms_at_the_interface": {"lower Al3Sc": {"Al": {"atoms": 12, "mean_bader_charge_e": 0.19}, "Sc": {"atoms": 4, "mean_bader_charge_e": 1.34}}, "upper WSi2": {"W": {"atoms": 7, "mean_bader_charge_e": -0.37}, "Si": {"atoms": 14, "mean_bader_charge_e": -0.38}}}}, "the leads' deeper relaxed planes": {"lower Al3Sc": {"Al": {"atoms": 24, "mean_bader_charge_e": -0.44}, "Sc": {"atoms": 8, "mean_bader_charge_e": 1.3}}, "upper WSi2": {"W": {"atoms": 14, "mean_bader_charge_e": 0.06}, "Si": {"atoms": 28, "mean_bader_charge_e": -0.02}}}, "net_bader_charge_e_per_nm2": {"lower Al3Sc": 6.5, "upper WSi2": -6.5}}, "notes": ["In r²SCAN, PBEsol, LAK and PBEsol+SOC: a crystal has few channels. "], "structure": {"about": "The relaxed slab. Its first 32 atoms and its next 42 are perfect crystal, which the lower and the upper lead continue.", "cell_A": [[11.7826, 0.0, 0.0], [-5.917, 10.1712, 0.0], [0.0, 0.0, 34.0]], "atoms_A": [["Al", -1.497, 9.325, 8.843], ["Al", 1.461, 4.239, 8.843], ["Al", 4.394, 9.325, 8.843], ["Al", 7.353, 4.239, 8.843], ["Al", 2.928, 6.782, 8.843], ["Al", 5.886, 1.697, 8.843], ["Al", -2.963, 6.782, 8.843], ["Al", -0.005, 1.697, 8.843], ["Al", 1.449, 9.325, 8.843], ["Al", 4.407, 4.239, 8.843], ["Al", -4.443, 9.325, 8.843], ["Al", -1.484, 4.239, 8.843], ["Sc", -0.018, 6.782, 8.843], ["Sc", 2.941, 1.697, 8.843], ["Sc", 5.873, 6.782, 8.843], ["Sc", 8.832, 1.697, 8.843], ["Al", 1.47, 0.849, 6.5], ["Al", -1.489, 5.935, 6.5], ["Al", 7.361, 0.849, 6.5], ["Al", 4.403, 5.935, 6.5], ["Al", -0.022, 8.478, 6.5], ["Al", 2.936, 3.392, 6.5], ["Al", 5.869, 8.478, 6.5], ["Al", 8.827, 3.392, 6.5], ["Al", 4.415, 0.849, 6.5], ["Al", 1.457, 5.935, 6.5], ["Al", 10.307, 0.849, 6.5], ["Al", 7.348, 5.935, 6.5], ["Sc", -2.968, 8.478, 6.5], ["Sc", -0.009, 3.392, 6.5], ["Sc", 2.923, 8.478, 6.5], ["Sc", 5.882, 3.392, 6.5], ["W", -3.212, 7.865, 25.164], ["W", 0.999, 6.412, 25.164], ["W", 5.211, 4.959, 25.164], ["W", 9.423, 3.506, 25.164], ["W", 1.852, 2.053, 25.164], ["W", 6.064, 0.6, 25.164], ["W", 4.358, 9.318, 25.164], ["Si", -1.522, 5.935, 25.164], ["Si", 2.69, 4.482, 25.164], ["Si", 6.902, 3.029, 25.164], ["Si", -0.669, 1.576, 25.164], ["Si", 3.543, 0.123, 25.164], ["Si", 1.837, 8.841, 25.164], ["Si", 6.049, 7.388, 25.164], ["Si", 7.732, 5.436, 25.164], ["Si", 0.161, 3.983, 25.164], ["Si", 4.373, 2.53, 25.164], ["Si", 8.585, 1.077, 25.164], ["Si", -4.903, 9.795, 25.164], ["Si", -0.691, 8.342, 25.164], ["Si", 3.52, 6.889, 25.164], ["W", -1.107, 7.138, 27.447], ["W", 3.105, 5.685, 27.447], ["W", 7.317, 4.232, 27.447], ["W", -0.254, 2.779, 27.447], ["W", 3.958, 1.326, 27.447], ["W", 2.252, 10.044, 27.447], ["W", 6.464, 8.591, 27.447], ["Si", 0.584, 5.208, 27.447], ["Si", 4.796, 3.755, 27.447], ["Si", 9.007, 2.302, 27.447], ["Si", 1.437, 0.849, 27.447], ["Si", -0.269, 9.567, 27.447], ["Si", 3.943, 8.114, 27.447], ["Si", -3.628, 6.661, 27.447], ["Si", -1.945, 4.709, 27.447], ["Si", 2.267, 3.256, 27.447], ["Si", 6.479, 1.803, 27.447], ["Si", 10.691, 0.35, 27.447], ["Si", -2.797, 9.068, 27.447], ["Si", 1.415, 7.615, 27.447], ["Si", 5.626, 6.162, 27.447], ["Al", 7.443, 4.271, 15.831], ["Al", 4.386, 9.316, 16.083], ["Al", 1.442, 4.228, 16.05], ["Al", -1.514, 9.312, 16.098], ["Al", -0.067, 1.574, 15.866], ["Al", -2.748, 6.754, 15.927], ["Al", 5.643, 1.691, 15.938], ["Al", 2.959, 6.862, 15.866], ["Al", -1.362, 4.16, 15.911], ["Al", -4.448, 9.278, 15.953], ["Al", 4.235, 4.303, 15.899], ["Al", 1.403, 9.353, 15.959], ["Sc", 8.738, 1.719, 16.006], ["Sc", 5.947, 6.724, 15.973], ["Sc", 2.788, 1.704, 15.79], ["Sc", 0.112, 6.749, 15.799], ["Al", 4.413, 5.945, 13.557], ["Al", 7.355, 0.836, 13.606], ["Al", -1.45, 5.934, 13.541], ["Al", 1.439, 0.832, 13.512], ["Al", 8.835, 3.369, 13.603], ["Al", 5.896, 8.459, 13.602], ["Al", 2.921, 3.41, 13.507], ["Al", -0.015, 8.495, 13.549], ["Al", 7.363, 5.926, 13.565], ["Al", 10.274, 0.86, 13.571], ["Al", 1.508, 5.941, 13.509], ["Al", 4.398, 0.839, 13.547], ["Sc", 5.85, 3.396, 13.591], ["Sc", 2.945, 8.481, 13.568], ["Sc", 0.027, 3.389, 13.515], ["Sc", -2.948, 8.49, 13.593], ["Al", 1.453, 7.63, 11.194], ["Al", 4.42, 2.548, 11.2], ["Al", -4.438, 7.624, 11.214], ["Al", 10.289, 2.532, 11.2], ["Al", 5.886, 5.098, 11.219], ["Al", 8.83, 0.008, 11.213], ["Al", -0.011, 5.082, 11.173], ["Al", 2.944, -0.009, 11.193], ["Al", 4.405, 7.626, 11.202], ["Al", 7.364, 2.541, 11.21], ["Al", -1.49, 7.626, 11.204], ["Al", 1.462, 2.538, 11.173], ["Sc", 2.936, 5.089, 11.198], ["Sc", 5.892, 0.007, 11.238], ["Sc", -2.948, 5.077, 11.245], ["Sc", 11.766, -0.007, 11.235], ["W", 2.299, 10.031, 18.416], ["W", 6.407, 8.598, 18.386], ["W", -1.161, 7.173, 18.353], ["W", 3.138, 5.639, 18.235], ["W", 7.317, 4.227, 18.454], ["W", -0.295, 2.807, 18.284], ["W", 4.007, 1.276, 18.336], ["Si", 3.924, 8.066, 18.303], ["Si", -3.697, 6.665, 18.254], ["Si", 0.501, 5.257, 18.242], ["Si", 4.846, 3.698, 18.324], ["Si", 9.0, 2.298, 18.528], ["Si", 1.434, 0.831, 18.123], ["Si", -0.188, 9.55, 18.339], ["Si", 1.402, 7.633, 18.138], ["Si", 5.626, 6.15, 18.501], ["Si", -2.0, 4.749, 18.326], ["Si", 2.33, 3.187, 18.25], ["Si", 6.557, 1.793, 18.255], ["Si", 10.696, 0.398, 18.29], ["Si", -2.874, 9.077, 18.35], ["W", 4.356, 9.311, 20.613], ["W", -3.229, 7.865, 20.627], ["W", 1.0, 6.402, 20.567], ["W", 5.192, 4.945, 20.629], ["W", 9.432, 3.514, 20.646], ["W", 1.851, 2.056, 20.568], ["W", 6.072, 0.595, 20.635], ["Si", 6.04, 7.39, 20.631], ["Si", -1.53, 5.942, 20.589], ["Si", 2.681, 4.467, 20.553], ["Si", 6.889, 3.008, 20.617], ["Si", -0.661, 1.58, 20.571], ["Si", 3.542, 0.111, 20.58], ["Si", 1.835, 8.818, 20.578], ["Si", 3.506, 6.878, 20.571], ["Si", 7.74, 5.448, 20.614], ["Si", 0.164, 3.993, 20.559], ["Si", 4.376, 2.515, 20.586], ["Si", 8.589, 1.067, 20.646], ["Si", -4.907, 9.81, 20.566], ["Si", -0.695, 8.349, 20.584], ["W", 6.462, 8.596, 22.894], ["W", -1.104, 7.138, 22.883], ["W", 3.101, 5.681, 22.88], ["W", 7.314, 4.232, 22.897], ["W", -0.252, 2.78, 22.882], ["W", 3.952, 1.325, 22.885], ["W", 2.252, 10.035, 22.898], ["Si", -3.63, 6.661, 22.894], ["Si", 0.585, 5.205, 22.859], ["Si", 4.787, 3.744, 22.894], ["Si", 9.008, 2.299, 22.895], ["Si", 1.435, 0.849, 22.873], ["Si", -0.27, 9.56, 22.878], ["Si", 3.938, 8.108, 22.875], ["Si", 5.623, 6.163, 22.892], ["Si", -1.94, 4.718, 22.898], ["Si", 2.263, 3.256, 22.856], ["Si", 6.478, 1.801, 22.895], ["Si", 10.694, 0.353, 22.877], ["Si", -2.8, 9.073, 22.877], ["Si", 1.414, 7.611, 22.875]]}, "run_times": ["r²SCAN relaxation of a bulk crystal, in our DFT code, 2 runs (3 to 4 atoms): 8 to 17 s each on 16 vCPUs (AMD EPYC).", "r²SCAN relaxation of the bulk crystals on their common plane lattice, in our DFT code (4 atoms): 74 s on 16 vCPUs (AMD EPYC).", "search for the stack's forms with the learned potentials PET-MAD-XS and PET-MAD, 2 runs (185 atoms): 856 to 1,108 s each on 16 vCPUs (AMD EPYC, Intel Xeon).", "r²SCAN relaxation of the stack, in our DFT code, 6 runs (182 to 185 atoms): 128 to 748 s each on 32 vCPUs (AMD EPYC, Intel Xeon).", "r²SCAN single point of a strained bulk crystal, in our DFT code (3 atoms): 36 s on 16 vCPUs (AMD EPYC).", "r²SCAN single point, in our DFT code, 2 runs (185 atoms): 53 s each on one H100.", "r²SCAN relaxation of one of the parted halves, in our DFT code, 2 runs (80 to 105 atoms): 62 to 150 s each on 16 vCPUs (AMD EPYC).", "r²SCAN single point, in our DFT code, 2 runs (80 to 105 atoms): 509 to 694 s each on 16 vCPUs (AMD EPYC, Intel Xeon).", "PBEsol relaxation of a bulk crystal, in our DFT code, 2 runs (3 to 4 atoms): 8 to 21 s each on 16 vCPUs (AMD EPYC).", "PBEsol single point, in our DFT code, 2 runs (80 to 105 atoms): 210 to 502 s each on 16 vCPUs (AMD EPYC, Intel Xeon).", "RPBE relaxation of a bulk crystal, in our DFT code, 2 runs (3 to 4 atoms): 12 to 21 s each on 16 vCPUs (AMD EPYC).", "RPBE single point, in our DFT code, 2 runs (80 to 105 atoms): 226 to 411 s each on 16 vCPUs (AMD EPYC).", "PBEsol single point, in our DFT code (185 atoms): 31 s on one H100.", "RPBE single point, in our DFT code (185 atoms): 34 s on one H100.", "r²SCAN transmission in our DFT code, 2 runs (354 atoms): 167 to 199 s each on one H100.", "PBEsol transmission in our DFT code (354 atoms): 143 s on one H100.", "LAK transmission in our DFT code (354 atoms): 228 s on one H100.", "PBEsol+SOC transmission in our DFT code (354 atoms): 1,007 s on one H100."]}